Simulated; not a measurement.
{"formula": "TiNb6Mo", "space_group": "Cmmm", "property": "magnetic moments under pressure", "method": {"name": "r²SCAN, from cells of slightly less and more volume with the shape and atoms relaxed, at 0 K", "program": "dft", "known_error": "In our tests of r²SCAN on three strongly magnetic metals, the net moment's fall with pressure was within 12% of the measured one in two of them, but three times too small in YFe₂, and in 29 crystals whose d ln m/d ln V was 1 or more, another meta-GGA found no magnetic order in half, and typically differed by a factor of two in the rest."}, "caution": "Some of these results are doubtful; see the notes after them.", "values": {"log_moment_slope_with_log_volume": null, "hydrostatic_bulk_modulus_GPa": 172}, "structure": {"cell": {"a": 6.588, "b": 9.237, "c": 4.615}, "sites": [["Ti", "2a", 0, 0, 0], ["Nb", "4e", 0.25, 0.25, 0], ["Nb", "4h", 0.2622, 0, 0.5], ["Nb", "4j", 0, 0.2423, 0.5], ["Mo", "2b", 0.5, 0, 0]], "relaxed_in": "r²SCAN", "starting_structure": "a calculated one from the Alexandria database"}, "ground_state": {"method": "r²SCAN", "program": "dft", "energy_above_hull_meV_per_atom": 19, "magnetic_order": "antiferromagnetic", "kind_of_order_is_decided_in_this_method": false}, "notes_on_the_results": {"notes": ["With 2% less and more volume (steps of 0.02 in ln V), and the shape and atoms relaxed, in the same magnetic order, the pressure changes by +3.55 and −3.35 GPa, which is a bulk modulus of 172 GPa. Each 1% of volume changes a by 0.37%, b by 0.33% and c by 0.30%.", "The integral of the spin density's size, which is 0.09 μB per atom, changes by −51.73% when squeezed and by +19.14% when stretched. Those make no single slope, as where the spin state changes. The squeezed side alone gives a d ln m/d ln V of 25.86 and the stretched side 9.57, and neither counts as a result.", "The remaining notes are on the crystal's structure and ground state.", "The magnetic order is undecided, since the lowest states are too close to rank with confidence. DFT often gives a metal weak moments that the real one lacks, so this one's may not be real."]}, "run_times": {"this_property": ["r²SCAN relaxation in a fixed cell, 10 runs (16 atoms, 360 k-points, spin-polarised): from 25 s (1 step) to 3.0 min (3 steps) on 16 vCPUs, summing to 16 min."]}}